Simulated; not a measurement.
{"series": "Permittivity and gap: Ruddlesden–Popper A₃Ti₂O₇, as a (001) film at −2% biaxial strain", "what_changes": "A", "about": "These values are gathered from the members' own records, and the series may have further members that aren't given here. A pair of members is compared in the methods that have both. The methods disagree on it if two put it in opposite orders, each by more than any stated margin, and it's otherwise too close to tell if one is within that margin. Signs are counted likewise. A percentage is null where the mean size is within the margin. Agreement between methods doesn't show that they're right.", "quantities": [{"quantity": "1000 over the static permittivity normal to the film", "methods_and_checks": ["DFT in VASP at 0 K, in small ordered cells, from structures that the learned potential PET-MAD proposed. Each functional has its own relaxations. A ferroelectric cell's permittivity is that of one frozen domain. So a dopant or strain that makes it more polar can lower it here, and yet raise it at room temperature, by bringing the Curie point nearer. No such permittivity has a check against measurements. Of the checks against measurements that bear on such cells, r²SCAN+rVV10 passed 2 and missed 3, as the members' records say."], "members": [{"member": "Ba", "r²SCAN+rVV10": 28.6, "PBEsol": 27.9, "LDA": 30.0}, {"member": "Ca", "note": "By formal charges, its ions' shifts give a polarisation in µC/cm² of 5.2 in r²SCAN+rVV10, 7.3 in PBEsol and 6.8 in the LDA. Its own record lists a doubt.", "r²SCAN+rVV10": 34.2, "PBEsol": 32.6, "LDA": 35.8}, {"member": "Sr", "r²SCAN+rVV10": 28.9, "PBEsol": 27.8, "LDA": 31.4}], "agreement": {"margin": 0.5, "all methods": {"on_each_member's_sign": {"agree": 3, "disagree": 0}, "on_each_pair's_order": {"agree": 2, "disagree": 0, "too_close_to_tell": 1}}, "PBEsol against r²SCAN+rVV10": {"on_each_member's_sign": {"agree": 3, "disagree": 0}, "on_each_pair's_order": {"agree": 2, "disagree": 0, "too_close_to_tell": 1}, "mean_difference": -1.13, "mean_absolute_difference_as_percent_of_the_mean_size": 3.7, "mean_absolute_difference_in_changes_between_members_as_percent_of_their_mean_size": 16.1}, "LDA against r²SCAN+rVV10": {"on_each_member's_sign": {"agree": 3, "disagree": 0}, "on_each_pair's_order": {"agree": 2, "disagree": 0, "too_close_to_tell": 1}, "mean_difference": 1.83, "mean_absolute_difference_as_percent_of_the_mean_size": 6.0, "mean_absolute_difference_in_changes_between_members_as_percent_of_their_mean_size": 19.6}}}, {"quantity": "1000 over the mean static permittivity", "methods_and_checks": ["DFT in VASP at 0 K, in small ordered cells, from structures that the learned potential PET-MAD proposed. Each functional has its own relaxations. A ferroelectric cell's permittivity is that of one frozen domain. So a dopant or strain that makes it more polar can lower it here, and yet raise it at room temperature, by bringing the Curie point nearer. No such permittivity has a check against measurements. Of the checks against measurements that bear on such cells, r²SCAN+rVV10 passed 2 and missed 3, as the members' records say."], "members": [{"member": "Ba", "r²SCAN+rVV10": 4.9, "PBEsol": 7.0, "LDA": 14.3}, {"member": "Ca", "note": "By formal charges, its ions' shifts give a polarisation in µC/cm² of 5.2 in r²SCAN+rVV10, 7.3 in PBEsol and 6.8 in the LDA. Its own record lists a doubt.", "r²SCAN+rVV10": 16.7, "PBEsol": 15.4, "LDA": 18.8}, {"member": "Sr", "r²SCAN+rVV10": 18.9, "PBEsol": 16.0, "LDA": 18.9}], "agreement": {"margin": 0.4, "all methods": {"on_each_member's_sign": {"agree": 3, "disagree": 0}, "on_each_pair's_order": {"agree": 2, "disagree": 0, "too_close_to_tell": 1}}, "PBEsol against r²SCAN+rVV10": {"on_each_member's_sign": {"agree": 3, "disagree": 0}, "on_each_pair's_order": {"agree": 3, "disagree": 0}, "mean_difference": -0.7, "mean_absolute_difference_as_percent_of_the_mean_size": 15.6, "mean_absolute_difference_in_changes_between_members_as_percent_of_their_mean_size": 35.7}, "LDA against r²SCAN+rVV10": {"on_each_member's_sign": {"agree": 3, "disagree": 0}, "on_each_pair's_order": {"agree": 2, "disagree": 0, "too_close_to_tell": 1}, "mean_difference": 3.83, "mean_absolute_difference_as_percent_of_the_mean_size": 28.4, "mean_absolute_difference_in_changes_between_members_as_percent_of_their_mean_size": 67.1}}}, {"quantity": "the permittivity between fields of ±1 MV/cm normal to the film", "methods_and_checks": ["DFT in VASP at 0 K, in small ordered cells, from structures that the learned potential PET-MAD proposed. Each functional has its own relaxations. Of the checks against measurements that bear on such cells, r²SCAN+rVV10 passed none and missed 1, as the members' records say."], "members": [{"member": "Ba", "r²SCAN+rVV10": 34.9, "PBEsol": 35.9, "LDA": 33.4}, {"member": "Ca", "note": "Its own record lists a doubt.", "r²SCAN+rVV10": 29.3, "PBEsol": 30.7, "LDA": 28.0}, {"member": "Sr", "r²SCAN+rVV10": 34.6, "PBEsol": 36.0, "LDA": 31.8}], "agreement": {"margin": 1.0, "all methods": {"on_each_member's_sign": {"agree": 3, "disagree": 0}, "on_each_pair's_order": {"agree": 2, "disagree": 0, "too_close_to_tell": 1}}, "PBEsol against r²SCAN+rVV10": {"on_each_member's_sign": {"agree": 3, "disagree": 0}, "on_each_pair's_order": {"agree": 2, "disagree": 0, "too_close_to_tell": 1}, "mean_difference": 1.27, "mean_absolute_difference_as_percent_of_the_mean_size": 3.8, "mean_absolute_difference_in_changes_between_members_as_percent_of_their_mean_size": 7.1}, "LDA against r²SCAN+rVV10": {"on_each_member's_sign": {"agree": 3, "disagree": 0}, "on_each_pair's_order": {"agree": 2, "disagree": 0, "too_close_to_tell": 1}, "mean_difference": -1.87, "mean_absolute_difference_as_percent_of_the_mean_size": 5.7, "mean_absolute_difference_in_changes_between_members_as_percent_of_their_mean_size": 26.8}}}, {"quantity": "the gap, in eV", "methods_and_checks": ["DFT in VASP at 0 K, in small ordered cells, from structures that the learned potential PET-MAD proposed. Each functional has its own relaxations, but for the hybrids and any G₀W₀, which are on the r²SCAN+rVV10 structures. Of the checks against measurements that bear on such cells, HSE06 passed 1 and missed none, as the members' records say."], "members": [{"member": "Ba", "r²SCAN+rVV10": 2.38, "PBEsol": 1.98, "LDA": 1.95, "HSE06": 3.49, "dielectric-dependent hybrid": 3.55}, {"member": "Ca", "note": "Its own record lists a doubt.", "r²SCAN+rVV10": 2.99, "PBEsol": 2.57, "LDA": 2.56, "HSE06": 4.16, "dielectric-dependent hybrid": 4.26}, {"member": "Sr", "r²SCAN+rVV10": 2.53, "PBEsol": 2.14, "LDA": 2.16, "HSE06": 3.65, "dielectric-dependent hybrid": 3.78}], "agreement": {"margin": 0.02, "all methods": {"on_each_member's_sign": {"agree": 3, "disagree": 0}, "on_each_pair's_order": {"agree": 3, "disagree": 0}}, "PBEsol against r²SCAN+rVV10": {"on_each_member's_sign": {"agree": 3, "disagree": 0}, "on_each_pair's_order": {"agree": 3, "disagree": 0}, "mean_difference": -0.403, "mean_absolute_difference_as_percent_of_the_mean_size": 15.3, "mean_absolute_difference_in_changes_between_members_as_percent_of_their_mean_size": 4.9}, "LDA against r²SCAN+rVV10": {"on_each_member's_sign": {"agree": 3, "disagree": 0}, "on_each_pair's_order": {"agree": 3, "disagree": 0}, "mean_difference": -0.41, "mean_absolute_difference_as_percent_of_the_mean_size": 15.6, "mean_absolute_difference_in_changes_between_members_as_percent_of_their_mean_size": 9.8}, "HSE06 against r²SCAN+rVV10": {"on_each_member's_sign": {"agree": 3, "disagree": 0}, "on_each_pair's_order": {"agree": 3, "disagree": 0}, "mean_difference": 1.13, "mean_absolute_difference_as_percent_of_the_mean_size": 43.0, "mean_absolute_difference_in_changes_between_members_as_percent_of_their_mean_size": 9.8}, "dielectric-dependent hybrid against r²SCAN+rVV10": {"on_each_member's_sign": {"agree": 3, "disagree": 0}, "on_each_pair's_order": {"agree": 3, "disagree": 0}, "mean_difference": 1.23, "mean_absolute_difference_as_percent_of_the_mean_size": 46.7, "mean_absolute_difference_in_changes_between_members_as_percent_of_their_mean_size": 16.4}}}]}